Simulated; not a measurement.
{"molecule": "Sb(vinyl)Cl2", "what": "The cross section and rate for the ionisation of dichloro(vinyl)antimony by electrons, with its polarisability, in the gas", "formula": "C2H3Cl2Sb", "ligands": {"vinyl": "vinyl"}, "about": "Each species is calculated as one molecule in vacuum, in its lowest form found. Molecules are chosen to fill series, and some have never been made.", "series": ["The ions of M(vinyl)Cl2, in the gas", "The ions of SbCl2X, in the gas", "The ions of Sb(vinyl)₃₋ₙClₙ, in the gas"], "method": {"structure": "The lowest form found of the neutral, a singlet, from starts that the learned potential OrbMol-v2 proposed. It was relaxed in ωB97X-D3(BJ), in PySCF.", "cross_section": "The binary-encounter-Bethe (BEB) model of Kim and Rudd (Phys. Rev. A 50, 3954), a formula with no fitted constant, on the binding and kinetic energies of Hartree–Fock orbitals from PySCF 2.15.1. Those are in def2-TZVP. The level with the largest share (92%) of the orbital that ωB97X-D3(BJ)'s ion lacks is moved to ωB97M-V's vertical ionisation energy, as is any that lies above that, and the others keep Hartree–Fock's energies, which are often too deep. The rates depend strongly on those levels, so they're rougher than the peak. It's the total over all the ions that a collision gives, but leaves out excitation followed by autoionisation. Orbitals of like energies are listed together. Atoms beyond Ne have that basis uncontracted, and SBKJC core potentials, after Huo and Kim (Chem. Phys. Lett. 319, 576). Ionisation from those cores is left out.", "on_G₀W₀'s_levels": "The same sum, on ωB97X-D3(BJ)'s orbitals in that basis, with their binding energies from PySCF's G₀W₀ (density-fitted, by analytic continuation), and with no level moved. Each estimates a band of the photoelectron spectrum, without spin–orbit coupling, though beyond about 20 eV a real band often breaks up into satellites. Levels that DFT puts deeper than 40 eV only keep DFT's energies, and are marked so. A level's make-up is Löwdin's, in the free atoms' orbitals.", "dipole_and_polarisability": "ωB97M-V without its VV10 term, in PySCF, with all electrons in x2c-TZVPPall and diffuse functions. The polarisability is the electronic part alone, from the dipole in small static fields."}, "checks_against_measurements": ["On 13 measured peak cross sections of main-group molecules (etchants, CO2 and halides of Si, Ga, Ge and Sn), BEB on Hartree–Fock's levels is off by a mean of 1.54 Å² (20.6%), and it misses the limits that were set beforehand (20% in values, 50% in their differences, and 85% of those with the right sign). Its mean signed error is -9.8%, and its largest is 3.71 Å². Its differences between related molecules are 38% off, and 10 of the 11 that are clearly not zero have the right sign. On those 13, BEB on G₀W₀'s levels is off by 22.7%, and misses the limits too. On 7 more (alcohols, oxides of nitrogen and C2H2), which are too few to judge, the two are off by 12.5% and 20.6%, or 16.1% and 19.5% with a rough value for SiMe4.", "The rates, and the cross sections away from the peak, aren't checked.", "On 240 measured photoelectron bands up to 20 eV, of 50 small closed-shell molecules with no metal (matched in order), G₀W₀ is off by a mean of 0.24 eV (1.6%) and at most 1.0 eV, which passes the limit of 3% that was set beforehand. On 58 measured first bands of closed shells, many with heavy atoms, G₀W₀ is off by a mean of 0.15 eV (1.3%) and at most 0.5 eV, which passes the limit of 3% that was set beforehand. Radicals' aren't checked.", "On 16 measured polarisabilities (of hydrides, halides, three metallocenes and OsO4), ωB97M-V is off by a mean of 0.31 Å³ (3.6%), which passes the limit of 6% that was set beforehand, as do its trends. It had no case like this one, so this counts as unchecked."], "vertical_ionisation_energy_eV": {"ωB97M-V": 9.73, "PBE0-D3(BJ)": 9.55, "r²SCAN-D4": 9.41, "B2GP-PLYP-D3(BJ)": 9.68, "CCSD(T)": 9.75}, "Hartree–Fock_orbitals_[binding_eV,kinetic_eV,electrons]": [[10.2, 20.0, 2, "moved to the ionisation energy"], [11.1, 26.4, 2], [12.2, 24.6, 4], [12.6, 22.7, 2], [13.3, 20.6, 2], [13.7, 22.0, 2], [14.3, 20.5, 2], [16.2, 29.5, 2], [17.7, 27.9, 2], [19.6, 18.8, 2], [22.2, 30.1, 2], [28.9, 37.9, 2], [29.0, 14.6, 2], [29.9, 15.4, 2], [306.5, 435.9, 4]], "BEB_cross_section_Å²": {"10 eV": 0.0479, "12 eV": 0.521, "15 eV": 2.41, "20 eV": 5.96, "30 eV": 10.7, "50 eV": 14.4, "70 eV": 14.9, "100 eV": 14.2, "200 eV": 10.9, "500 eV": 6.19, "1000 eV": 3.7}, "its_peak": {"eV": 68, "Å²": 14.9}, "BEB_rate_coefficient_for_Maxwellian_electrons_m³_per_s": {"kT = 2 eV": {"value": 3.7e-16, "with_the_methods'_highest_and_lowest_ionisation_energies": [3.7e-16, 4.1e-16]}, "kT = 3 eV": {"value": 3.2e-15, "with_the_methods'_highest_and_lowest_ionisation_energies": [3.1e-15, 3.4e-15]}, "kT = 5 eV": {"value": 2.1e-14, "with_the_methods'_highest_and_lowest_ionisation_energies": [2.1e-14, 2.2e-14]}, "kT = 10 eV": {"value": 1.1e-13, "with_the_methods'_highest_and_lowest_ionisation_energies": [1.1e-13, 1.1e-13]}}, "on_G₀W₀'s_levels": {"G₀W₀_levels_[binding_eV,kinetic_eV,electrons,make-up]": [[9.9, 22.0, 2, "34% Cl 3p, 30% Sb 5p"], [10.9, 27.8, 2, "70% C 2p, 28% Cl 3p"], [11.4, 24.6, 4, "86% Cl 3p"], [11.8, 23.2, 2, "82% Cl 3p"], [12.4, 20.8, 2, "69% Cl 3p"], [12.8, 21.9, 2, "56% Cl 3p"], [13.5, 20.4, 2, "72% Cl 3p"], [14.9, 30.7, 2, "56% C 2p, 24% H 1s"], [16.3, 27.5, 2, "58% C 2p, 23% H 1s"], [18.0, 21.5, 2, "31% C 2p, 27% Sb 5s"], [19.8, 28.0, 2, "26% C 2s, 24% C 2p"], [24.6, 14.8, 2, "91% Cl 3s"], [24.8, 39.1, 2, "60% C 2s"], [25.4, 14.3, 2, "71% Cl 3s"], [280.4, 435.4, 4, "99% C 1s", "DFT's"]], "BEB_cross_section_Å²": {"10 eV": 0.0135, "12 eV": 0.619, "15 eV": 2.98, "20 eV": 6.98, "30 eV": 12.3, "50 eV": 16.1, "70 eV": 16.5, "100 eV": 15.6, "200 eV": 11.9, "500 eV": 6.71, "1000 eV": 4.0}, "its_peak": {"eV": 66, "Å²": 16.5}, "BEB_rate_coefficient_for_Maxwellian_electrons_m³_per_s": {"kT = 2 eV": 4.3e-16, "kT = 3 eV": 3.7e-15, "kT = 5 eV": 2.5e-14, "kT = 10 eV": 1.2e-13}, "agreement": "Its first level, at 9.91 eV, is 2% above ωB97M-V's vertical ionisation energy without its spin–orbit shift. Its peak is 11% above that on Hartree–Fock's levels, and its rate at kT = 3 eV is 19% above theirs."}, "in_ωB97M-V": {"dipole_moment_D": 3.34, "mean_polarisability_Å³": 14.2}, "atoms_in_ωB97X-D3(BJ)_Å": "Sb 0.000 0.000 0.000; C -2.219 0.538 1.923; C -0.905 0.660 1.781; H -2.735 0.860 2.824; H -2.847 0.108 1.146; H -0.283 1.090 2.561; Cl 1.250 1.944 -0.337; Cl 1.683 -1.213 1.072", "run_times": ["ωB97X-D3(BJ) relaxations of a neutral species, with its vibrations, and its single points in four functionals and with spin–orbit coupling, and its ions at that structure, its Hartree–Fock orbitals and its dipole in small fields, in PySCF (8 atoms): 396 s on 8 vCPUs (Intel Xeon).", "ωB97X-D3(BJ) single points of a neutral and its cation, with the neutral's Hartree–Fock orbitals and G0W0 levels, in PySCF (8 atoms): 74 s on 4 vCPUs (Intel Xeon)."]}